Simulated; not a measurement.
{"formula": "CoGaAl2", "space_group": "Cmcm", "property": "surface energy and work function", "of": {"face": "(0 2 1)", "termination": "Ga, with CoAl at 1.72 Å beneath it as cut"}, "method": {"name": "r²SCAN on a slab", "program": "dft"}, "notes": ["The cut isn't flat, but goes round some atoms.", "The cut breaks 43.3 Ga–Al (2.79 to 2.94 Å), 10.8 Al–Al (2.62 to 2.64 Å), 7.2 Co–Al (2.61 Å) and 7.2 Co–Ga (2.61 Å) bonds per nm², for the two new faces together.", "The slab is bare and stoichiometric. A learned potential (PET-OMat) chose its cut and starting positions, from which r²SCAN relaxed it.", "The remaining notes are on the crystal's structure and ground state.", "r²SCAN puts the magnetic metals Cr, Fe and Co too low in energy beside many of their compounds, so one that has been made can seem unstable, most of all where that element is among its competing phases.", "r²SCAN can give a metal moments that are too large, or that the real one lacks, and can choose the wrong order."], "caution": "Some of these results are doubtful; see the notes after them.", "structure": {"cell": {"a": 2.981, "b": 9.181, "c": 8.095}, "sites": [["Co", "4c", 0, 0.2416, 0.25], ["Ga", "4c", 0, 0.957, 0.25], ["Al", "8f", 0, 0.3613, 0.5431]], "relaxed_in": "r²SCAN", "starting_structure": "a calculated one from the Alexandria database", "slab": {"atoms": 24, "thickness_A": 12.0, "surface_cell": {"a": 2.98, "b": 9.42, "gamma": 80.9}}}, "values": {"surface_energy_J_per_m2": null, "work_function_eV": null}, "ground_state": {"method": "r²SCAN", "program": "dft", "energy_above_hull_meV_per_atom": 98, "magnetic_order": "antiferromagnetic"}, "notes_on_the_results": {"notes": ["More than 3.5 Å below the face, neighbouring atoms move 0.5 Å against each other as the slab relaxes, so it may no longer be a piece of this crystal. So its figures are unreliable, and none is given as a value."], "on_the_method": {"known_error": "None applies, since it gives no value."}}, "run_times": {"this_property": ["The learned potential PET-OMat, first guess at the structure, which DFT may not use (8 atoms): 11 s on 4 vCPUs (AMD EPYC).", "The learned potential PET-OMat, screening and relaxations of candidate slabs, 3 runs (at most 96 atoms): from 22 s (1 face) to 4.2 min (13 faces) on 16 vCPUs (Intel Xeon), summing to 5.3 min.", "r²SCAN relaxation in a fixed cell (24 atoms, 65 k-points, spin-polarised, cell with vacuum, 6 steps): 3.1 min on 4 vCPUs (Intel Xeon 6975P-C).", "r²SCAN single point (24 atoms, 133 k-points, spin-polarised, cell with vacuum): 54 s on 16 vCPUs (AMD EPYC).", "r²SCAN single point (8 atoms, 1,995 k-points, spin-polarised): 3.3 min on 4 vCPUs (Intel Xeon Platinum 8175M).", "r²SCAN relaxation in a fixed cell, 2 runs (spin-polarised, cell with vacuum): 2.2 min (24 atoms, 52 k-points, 6 steps) and 6.2 min (16 atoms, 104 k-points, 5 steps) on 16 vCPUs (Intel Xeon).", "r²SCAN single point, 4 runs (spin-polarised): from 40 s (8 atoms, 3,249 k-points) to 1.8 min (8 atoms, 1,938 k-points) on 16 vCPUs, summing to 5.3 min.", "Together these used 5.7 vCPU-hours.", "These runs were for 3 cuts of its faces together."]}}